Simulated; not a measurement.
{"material": "amorphous SiO₂/largely crystalline HfO₂ with an oxide layer of 75% Ce and 25% V", "family": "dipole layers between amorphous silica and largely crystalline hafnia", "design": {"dopant": "V", "codopant": "Ce", "share": 75}, "added_cations_1e14_per_cm2": {"Ce": 5.44, "V": 1.81}, "method": "Learned potentials made this structure. NEP89 quenched the two films, and PET-MAD relaxed them, and then, with every mass set to 25 u, melted the middle of the stack at 5000 K, held it at 3200 K for 4.5 ps, cooled it to 1400 K in 9 ps and then to 100 K, and relaxed it. r²SCAN at 500 eV (PAW, Γ point, dipole correction) then relaxed it for up to 12 steps, towards 0.12 eV/Å. Atoms tagged 0 stayed where the potentials put them, and those tagged 2 moved as one body. The undoped stacks' and crystalline oxides' values were calculated beforehand in the DFT code, with the same PAW files. A threshold shift is the vacuum step of a blank, which is the same stack with a layer of HfO₂, less this stack's.", "check_against_measurements": "This method missed its check: for six elements, differences between mean shifts were 0.32 V off, where 0.25 was allowed and predicting no change gives 0.44. That supports a large change's direction, and not its size. The other quantities are unchecked. No measured shift was compared for Ce. No measured shift was compared for V.", "limits": "There is no silicon channel, gate metal or fixed charge, and the layer was put at the interface by hand. The potentials have no explicit long-range electrostatics. PET-MAD's energies favour large dipoles more than r²SCAN's do, so it probably exaggerates differences between layers. The slab's free faces can set its gap. The melt's height is fixed by an assumed volume for each oxide, which the added thickness mostly repeats.", "note": "This is one small glass. Its step scatters from glass to glass by 0.6 to 1.2 V, depending on the layer, so only the mean of many is a prediction. A state's shares are as the DFT code divides it among the atoms, and another division would give other shares.", "zero_of_the_shifts": "The blank only adds HfO₂ to HfO₂, which should shift nothing, yet its vacuum step lies 0.26 ± 0.05 V from that of the stack with no layer, for an unknown cause. So the zero of these shifts is unsure by about that much, and those from the blank were mostly more negative than the measured ones.", "threshold_shift_of_all_cells_V": {"mean": -0.461, "standard_error": 0.061, "cells": 122, "mean_from_the_stack_with_no_layer": -0.198}, "r2SCAN": {"vacuum_step_hafnia_less_silica_eV": -1.422, "slab_gap_eV": 1.4, "highest_filled_state_shares": {"O": 0.92, "Si": 0.02, "Hf": 0.01, "Ce": 0.05, "V": 0.0}, "lowest_empty_state_shares": {"O": 0.04, "Si": 0.0, "Hf": 0.0, "Ce": 0.96, "V": 0.0}, "threshold_shift_V": 0.446, "largest_force_left_eV_per_angstrom": 0.11, "dopants": {"Ce": {"effective_coordination_number": 5.3, "oxygen_bond_angstrom": 2.243, "share_of_its_oxygens_on_Si": 0.43, "share_of_its_oxygens_on_Hf": 0.57}, "V": {"effective_coordination_number": 4.1, "oxygen_bond_angstrom": 1.728, "share_of_its_oxygens_on_Si": 0.11, "share_of_its_oxygens_on_Hf": 0.44}}, "Si_O_Si_bridges": 39, "oxygens_on_one_Si": 18, "O_O_bonds": 0}, "structure_from_the_learned_potentials": {"cell_angstrom": [10.5, 10.5, 30.0], "elements": "O O O O O O Si O Si Si Si O O O O O Si Si Si O O O O O O Si Si Si O O O Si O O O O Si O O O O Si O O O O Si Si O O Si Si O O Si O O O O O Si Si Si Si O O O Si O O O Si O O Hf O O Hf O Hf O O O Hf O Hf O O O O Hf O Hf Hf Hf Hf O O O O O O Hf O O O Hf O Hf O O O O Hf O O Hf Hf O O O Hf O O Hf O Hf O O O Hf Hf O O O Hf Hf O O O O Hf O O Ce O Ce O O O O O O O Ce O O Ce O O O O O Ce V O Ce V O", "tags": "1011100110110100010100100110001000010111100100001000111100111110010101012111221222212211122121112112112221111211222212122112211221112212211122211111111111111111111111111", "positions_angstrom": [[7.919, 2.76, 9.904], [5.072, 6.774, 6.639], [7.237, 5.374, 9.148], [7.714, 4.794, 11.606], [2.132, 9.638, 12.476], [7.881, 7.636, 6.302], [1.552, 8.604, 6.645], [7.901, 0.126, 10.204], [4.268, 5.057, 9.87], [4.148, 9.952, 6.477], [4.378, 7.071, 13.172], [5.053, 6.474, 10.156], [2.979, 3.093, 6.547], [3.478, 0.434, 14.653], [3.766, 5.393, 8.369], [9.77, 1.144, 8.734], [4.413, 2.364, 6.778], [9.121, 8.384, 13.182], [8.202, 1.289, 9.138], [0.712, 0.978, 16.473], [1.189, 4.68, 8.128], [5.832, 3.13, 6.47], [0.084, 0.365, 12.934], [2.469, 7.542, 7.509], [9.342, 5.638, 5.581], [1.974, 5.861, 11.452], [4.654, 1.357, 15.356], [9.357, 4.074, 6.028], [6.7, 7.83, 8.494], [0.802, 9.751, 7.508], [1.134, 6.454, 10.153], [0.252, 5.694, 8.989], [4.373, 0.968, 5.93], [9.897, 6.681, 7.989], [2.63, 5.498, 6.046], [5.766, 6.222, 12.777], [3.447, 0.871, 8.931], [4.646, 8.642, 13.132], [0.62, 10.036, 10.218], [4.441, 5.078, 17.148], [1.574, 3.74, 14.887], [7.42, 2.819, 6.75], [1.883, 1.278, 8.748], [5.985, 1.227, 14.411], [0.444, 3.66, 5.94], [4.423, 2.023, 8.366], [1.805, 4.212, 6.672], [0.62, 0.262, 8.748], [5.889, 0.312, 11.733], [3.784, 10.035, 8.07], [9.432, 7.019, 6.449], [6.34, 7.835, 6.916], [1.794, 5.952, 17.001], [9.711, 4.771, 9.832], [6.565, 6.759, 9.662], [10.298, 8.405, 12.061], [8.34, 2.939, 5.342], [7.462, 1.465, 7.683], [9.811, 8.707, 14.628], [3.627, 0.446, 10.466], [7.482, 0.178, 11.808], [7.298, 6.284, 12.228], [6.899, 7.087, 17.178], [3.541, 6.37, 7.094], [8.438, 3.956, 7.426], [7.366, 7.299, 10.95], [2.795, 9.296, 5.772], [8.167, 4.38, 10.044], [5.598, 9.187, 6.352], [8.003, 9.476, 12.732], [0.24, 7.899, 5.905], [0.65, 9.794, 11.818], [7.779, 3.167, 22.64], [3.918, 6.85, 19.052], [2.53, 6.534, 20.575], [4.15, 2.938, 15.513], [7.778, 10.168, 22.641], [3.94, 1.413, 23.137], [5.6, 8.114, 17.369], [1.275, 6.662, 24.232], [7.823, 1.415, 24.597], [10.307, 6.664, 22.838], [10.306, 3.164, 22.84], [7.827, 3.316, 20.499], [2.57, 4.913, 24.608], [1.275, 3.162, 24.233], [0.931, 5.184, 12.496], [3.799, 8.517, 21.033], [6.179, 3.072, 19.223], [7.822, 4.915, 24.595], [6.53, 3.162, 24.227], [3.476, 9.878, 18.848], [9.192, 4.914, 23.125], [2.098, 3.026, 20.286], [5.081, 4.855, 19.28], [6.775, 1.676, 17.803], [0.129, 1.413, 24.653], [3.929, 5.068, 20.992], [8.517, 1.424, 21.083], [5.383, 1.412, 24.658], [9.026, 4.887, 20.963], [9.401, 10.092, 19.189], [1.276, 10.162, 24.233], [0.128, 4.914, 24.654], [2.529, 6.666, 22.651], [0.592, 8.738, 17.963], [5.614, 4.551, 15.433], [1.423, 4.942, 20.41], [3.991, 10.47, 12.397], [10.305, 10.162, 22.842], [8.425, 1.126, 16.72], [6.791, 3.226, 16.399], [5.053, 10.163, 22.845], [6.529, 6.662, 24.226], [2.57, 1.416, 24.61], [5.382, 8.412, 24.658], [5.034, 8.755, 19.27], [9.193, 1.413, 23.125], [0.986, 3.03, 18.368], [2.528, 3.167, 22.65], [7.78, 6.667, 22.64], [7.868, 6.567, 20.448], [9.049, 8.396, 21.029], [2.57, 8.415, 24.607], [3.942, 8.412, 23.136], [8.3, 7.853, 17.018], [7.85, 10.066, 20.53], [5.382, 4.913, 24.658], [7.822, 8.414, 24.595], [2.968, 4.769, 10.789], [2.507, 10.27, 20.506], [10.21, 1.378, 18.208], [0.128, 8.412, 24.655], [5.054, 3.163, 22.845], [1.243, 8.332, 20.447], [6.53, 10.162, 24.227], [9.193, 8.413, 23.125], [3.018, 6.805, 12.273], [3.462, 1.457, 21.011], [6.834, 6.202, 18.588], [5.054, 6.662, 22.844], [3.94, 4.912, 23.137], [2.528, 10.169, 22.651], [6.54, 5.035, 20.726], [7.952, 2.118, 14.699], [9.614, 6.942, 19.091], [1.243, 10.351, 14.776], [9.658, 3.305, 13.858], [7.883, 1.609, 12.477], [1.066, 1.12, 19.934], [5.158, 0.958, 16.847], [6.432, 0.05, 19.194], [1.856, 8.381, 15.665], [5.247, 3.842, 10.216], [10.296, 7.336, 16.362], [6.624, 8.281, 20.458], [10.163, 5.637, 15.066], [2.46, 3.752, 16.95], [4.132, 6.338, 14.653], [6.571, 3.777, 13.85], [6.696, 6.13, 15.913], [4.047, 2.04, 12.612], [8.682, 2.561, 18.802], [3.434, 7.203, 16.599], [10.315, 8.453, 19.427], [3.483, 3.476, 18.95], [5.784, 2.742, 12.005], [0.339, 4.472, 14.021], [8.376, 6.919, 13.251]]}, "structure_after_r2SCAN": {"cell_angstrom": [10.5, 10.5, 30.0], "elements": "O O O O O O Si O Si Si Si O O O O O Si Si Si O O O O O O Si Si Si O O O Si O O O O Si O O O O Si O O O O Si Si O O Si Si O O Si O O O O O Si Si Si Si O O O Si O O O Si O O Hf O O Hf O Hf O O O Hf O Hf O O O O Hf O Hf Hf Hf Hf O O O O O O Hf O O O Hf O Hf O O O O Hf O O Hf Hf O O O Hf O O Hf O Hf O O O Hf Hf O O O Hf Hf O O O O Hf O O Ce O Ce O O O O O O O Ce O O Ce O O O O O Ce V O Ce V O", "tags": "1011100110110100010100100110001000010111100100001000111100111110010101012111221222212211122121112112112221111211222212122112211221112212211122211111111111111111111111111", "positions_angstrom": [[7.914, 2.765, 9.897], [5.072, 6.774, 6.639], [7.238, 5.379, 9.139], [7.698, 4.802, 11.588], [2.091, 9.647, 12.472], [7.881, 7.636, 6.302], [1.552, 8.604, 6.645], [7.869, 0.128, 10.195], [4.257, 5.078, 9.862], [4.148, 9.952, 6.477], [4.322, 7.076, 13.116], [5.042, 6.492, 10.153], [2.979, 3.093, 6.547], [3.378, 0.511, 14.623], [3.766, 5.393, 8.369], [9.77, 1.144, 8.734], [4.413, 2.364, 6.778], [9.104, 8.359, 13.141], [8.202, 1.289, 9.138], [0.569, 1.209, 16.32], [1.189, 4.68, 8.128], [5.832, 3.13, 6.47], [0.025, 0.349, 12.871], [2.469, 7.542, 7.509], [9.342, 5.638, 5.581], [1.966, 5.894, 11.397], [4.55, 1.484, 15.26], [9.357, 4.074, 6.028], [6.7, 7.83, 8.494], [0.802, 9.751, 7.508], [1.143, 6.488, 10.107], [0.252, 5.694, 8.989], [4.373, 0.968, 5.93], [9.897, 6.681, 7.989], [2.63, 5.498, 6.046], [5.734, 6.239, 12.77], [3.447, 0.871, 8.931], [4.578, 8.644, 13.235], [0.619, 10.007, 10.195], [4.347, 5.19, 17.0], [1.516, 3.786, 14.769], [7.42, 2.819, 6.75], [1.883, 1.278, 8.748], [5.902, 1.252, 14.374], [0.444, 3.66, 5.94], [4.423, 2.023, 8.366], [1.805, 4.212, 6.672], [0.62, 0.262, 8.748], [5.854, 0.229, 11.74], [3.784, 10.035, 8.07], [9.432, 7.019, 6.449], [6.34, 7.835, 6.916], [1.714, 6.082, 16.92], [9.717, 4.771, 9.84], [6.556, 6.758, 9.653], [10.274, 8.376, 12.014], [8.34, 2.939, 5.342], [7.462, 1.465, 7.683], [9.81, 8.715, 14.567], [3.628, 0.443, 10.464], [7.448, 0.144, 11.795], [7.272, 6.281, 12.212], [6.779, 7.266, 16.983], [3.541, 6.37, 7.094], [8.438, 3.956, 7.426], [7.346, 7.305, 10.946], [2.795, 9.296, 5.772], [8.169, 4.386, 10.033], [5.598, 9.187, 6.352], [7.98, 9.445, 12.711], [0.24, 7.899, 5.905], [0.624, 9.766, 11.784], [7.653, 3.413, 22.446], [3.795, 7.065, 18.842], [2.404, 6.762, 20.382], [4.06, 3.072, 15.316], [7.652, 10.414, 22.447], [3.814, 1.659, 22.944], [5.507, 8.322, 17.197], [1.149, 6.908, 24.039], [7.697, 1.661, 24.404], [10.181, 6.91, 22.645], [10.18, 3.41, 22.647], [7.724, 3.563, 20.322], [2.444, 5.159, 24.415], [1.149, 3.408, 24.039], [0.894, 5.262, 12.438], [3.691, 8.758, 20.83], [6.051, 3.281, 19.107], [7.696, 5.16, 24.402], [6.404, 3.408, 24.033], [3.358, 10.111, 18.648], [9.066, 5.159, 22.931], [1.971, 3.246, 20.143], [4.968, 5.062, 19.126], [6.617, 1.894, 17.696], [0.003, 1.659, 24.46], [3.807, 5.315, 20.809], [8.412, 1.661, 20.88], [5.257, 1.658, 24.465], [8.912, 5.135, 20.768], [9.257, 10.332, 19.012], [1.15, 10.408, 24.04], [0.002, 5.16, 24.461], [2.403, 6.912, 22.458], [0.398, 9.028, 17.722], [5.489, 4.675, 15.234], [1.309, 5.177, 20.22], [3.953, 10.474, 12.403], [10.179, 10.408, 22.648], [8.272, 1.265, 16.628], [6.67, 3.392, 16.278], [4.927, 10.408, 22.652], [6.403, 6.907, 24.033], [2.444, 1.662, 24.416], [5.256, 8.657, 24.464], [4.923, 9.0, 19.087], [9.067, 1.659, 22.932], [0.879, 3.237, 18.214], [2.402, 3.413, 22.456], [7.654, 6.912, 22.446], [7.746, 6.796, 20.252], [8.951, 8.632, 20.819], [2.444, 8.661, 24.413], [3.816, 8.658, 22.942], [8.204, 7.971, 16.791], [7.728, 10.296, 20.36], [5.256, 5.158, 24.464], [7.696, 8.66, 24.401], [2.966, 4.772, 10.793], [2.399, 10.501, 20.308], [10.072, 1.595, 18.056], [0.002, 8.657, 24.461], [4.927, 3.408, 22.652], [1.139, 8.578, 20.207], [6.404, 10.407, 24.034], [9.067, 8.658, 22.931], [3.001, 6.882, 12.16], [3.335, 1.695, 20.82], [6.732, 6.39, 18.395], [4.928, 6.908, 22.65], [3.814, 5.158, 22.943], [2.402, 10.415, 22.457], [6.422, 5.281, 20.558], [7.866, 2.215, 14.633], [9.538, 7.168, 18.886], [1.153, 10.425, 14.728], [9.608, 3.351, 13.725], [7.835, 1.58, 12.451], [0.936, 1.322, 19.759], [4.978, 1.188, 16.796], [6.278, 0.272, 19.066], [1.816, 8.446, 15.594], [5.244, 3.864, 10.165], [10.241, 7.37, 16.331], [6.515, 8.498, 20.262], [10.108, 5.663, 15.004], [2.38, 3.884, 16.827], [3.977, 6.247, 14.521], [6.481, 3.794, 13.725], [6.496, 6.309, 15.733], [4.009, 2.027, 12.56], [8.575, 2.83, 18.608], [3.399, 7.309, 16.441], [10.188, 8.7, 19.227], [3.37, 3.671, 18.817], [5.745, 2.709, 11.895], [0.274, 4.524, 13.927], [8.359, 6.901, 13.237]]}, "run_times": ["melt and quench of 2 cells with the learned potential PET-MAD, 64 runs (169 atoms): 2,076 to 7,426 s each on 4 vCPUs (AMD EPYC, Intel Xeon).", "r²SCAN relaxation, 126 runs (169 atoms): 527 to 4,284 s each on 16 vCPUs (AMD EPYC, Intel Xeon).", "HSE06 single point, 4 runs (169 atoms): 1,064 to 1,341 s each on 16 vCPUs (AMD EPYC, Intel Xeon).", "r²SCAN relaxation, with no result as it passed its time limit: 21,604 s on 16 vCPUs (Intel Xeon)."]}